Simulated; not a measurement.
{"formula": "K2CoSi4O10", "space_group": "P-1", "property": "electric field gradients and quadrupole couplings", "method": {"name": "r²SCAN+U (U = 2.3 eV on Co)", "program": "dft", "known_error": "In our tests on 74 crystals, none a known magnet or with a U, 83 quadrupole couplings lay typically 10% from the measured ones, but small ones can be far off, and in four salts with nearly degenerate d orbitals Fe's Mössbauer splittings were mostly 1.6 to 3 times too large."}, "notes": ["The gradients are for atoms at rest. Vzz is the tensor's principal value of largest size. A coupling is the size of eQVzz/h, for the isotope's tabulated quadrupole moment Q (Stone, IAEA, INDC(NDS)-0833, 2021). A site's number counts its element's sites in the structure's order.", "The gradients are those of the magnetic state, whose order, uneven filling of the orbitals or slight distortion can give a site a gradient or an asymmetry that the structure's symmetry forbids. Where it makes a site's atoms differ, the largest is given. An NQR line leaves out the hyperfine field of that order, which would split it.", "The remaining notes are on the crystal's structure and ground state.", "In our tests on oxides, the gap in r²SCAN with a U missed measured ones by 0.5 eV on average, and was about as often too wide as too narrow.", "r²SCAN+U can choose the wrong magnetic order, or give one to a crystal that really has none."], "caution": "Some of these results are doubtful; see the notes after them.", "values": {"sites": {"K1": {"Vzz_1e21_V_per_m2": 2.23, "asymmetry": 0.55, "isotope": "39K", "quadrupole_coupling_size_MHz": 3.25, "highest_NQR_line_MHz": 1.7}, "K2": {"Vzz_1e21_V_per_m2": -4.75, "asymmetry": 0.71, "isotope": "39K", "quadrupole_coupling_size_MHz": 6.92, "highest_NQR_line_MHz": 3.74}, "Co": {"Vzz_1e21_V_per_m2": -5.88, "asymmetry": 0.87, "Vzz_axis": "at 81° to its shortest bond (to O)", "isotope": "59Co", "quadrupole_coupling_size_MHz": 59.7, "highest_NQR_line_MHz": 11.8}, "Si1": {"Vzz_1e21_V_per_m2": -3.03, "asymmetry": 0.38}, "Si2": {"Vzz_1e21_V_per_m2": -3.67, "asymmetry": 0.09}, "Si3": {"Vzz_1e21_V_per_m2": -3.56, "asymmetry": 0.11}, "Si4": {"Vzz_1e21_V_per_m2": -3.57, "asymmetry": 0.1}, "O1": {"Vzz_1e21_V_per_m2": 7.73, "asymmetry": 0.28, "isotope": "17O", "quadrupole_coupling_size_MHz": 4.78, "highest_NQR_line_MHz": 1.41}, "O2": {"Vzz_1e21_V_per_m2": 4.47, "asymmetry": 0.77, "isotope": "17O", "quadrupole_coupling_size_MHz": 2.77, "highest_NQR_line_MHz": 0.761}, "O3": {"Vzz_1e21_V_per_m2": 8.02, "asymmetry": 0.23, "isotope": "17O", "quadrupole_coupling_size_MHz": 4.97, "highest_NQR_line_MHz": 1.47}, "O4": {"Vzz_1e21_V_per_m2": 5.59, "asymmetry": 0.68, "isotope": "17O", "quadrupole_coupling_size_MHz": 3.46, "highest_NQR_line_MHz": 0.964}, "O5": {"Vzz_1e21_V_per_m2": 8.3, "asymmetry": 0.45, "isotope": "17O", "quadrupole_coupling_size_MHz": 5.14, "highest_NQR_line_MHz": 1.49}, "O6": {"Vzz_1e21_V_per_m2": 8.46, "asymmetry": 0.25, "isotope": "17O", "quadrupole_coupling_size_MHz": 5.23, "highest_NQR_line_MHz": 1.55}, "O7": {"Vzz_1e21_V_per_m2": 7.75, "asymmetry": 0.34, "isotope": "17O", "quadrupole_coupling_size_MHz": 4.79, "highest_NQR_line_MHz": 1.41}, "O8": {"Vzz_1e21_V_per_m2": 5.87, "asymmetry": 0.23, "isotope": "17O", "quadrupole_coupling_size_MHz": 3.63, "highest_NQR_line_MHz": 1.08}, "O9": {"Vzz_1e21_V_per_m2": 4.49, "asymmetry": 0.74, "isotope": "17O", "quadrupole_coupling_size_MHz": 2.78, "highest_NQR_line_MHz": 0.767}, "O10": {"Vzz_1e21_V_per_m2": 9.04, "asymmetry": 0.26, "isotope": "17O", "quadrupole_coupling_size_MHz": 5.6, "highest_NQR_line_MHz": 1.66}}}, "structure": {"cell": {"a": 7.101, "b": 8.172, "c": 9.973, "alpha": 105.16, "beta": 101.06, "gamma": 112.85}, "sites": [["K", "2i", 0.1729, 0.3113, -0.0012], ["K", "2i", 0.2312, 0.7325, 0.4163], ["Co", "2i", 0.2558, 0.1963, 0.5983], ["Si", "2i", 0.1165, 0.8796, 0.7371], ["Si", "2i", 0.2768, 0.6002, 0.7873], ["Si", "2i", 0.3083, 0.1294, 0.2637], ["Si", "2i", 0.4243, 0.8102, 0.1295], ["O", "2i", 0.0761, 0.1256, 0.1929], ["O", "2i", 0.0902, 0.9294, 0.5935], ["O", "2i", 0.1177, 0.6725, 0.7048], ["O", "2i", 0.1742, 0.3754, 0.7165], ["O", "2i", 0.2786, 0.9185, 0.1691], ["O", "2i", 0.2873, 0.659, 0.9599], ["O", "2i", 0.3425, 0.0378, 0.8712], ["O", "2i", 0.3738, 0.1731, 0.434], ["O", "2i", 0.4536, 0.7006, 0.2346], ["O", "2i", 0.4798, 0.2862, 0.2167]], "relaxed_in": "r²SCAN+U (U = 2.3 eV on Co)", "starting_structure": "a guess, made by putting other elements into another crystal's structure, and relaxing or resizing it with learned potentials"}, "ground_state": {"method": "r²SCAN+U", "program": "dft", "energy_above_hull_meV_per_atom": 0, "magnetic_order": "ferromagnetic", "kind_of_order_is_decided_in_this_method": false}, "notes_on_the_results": {"notes": ["By Löwdin's projections, Co's d orbitals hold 7.21 electrons, and dxy + dx²−y² − (dxz + dyz)/2 − dz² is −0.29, with z along the axis of Vzz. These counts move charge from anions to cations, so they compare only between sites with like neighbours, and to about 0.03 electron. A positive imbalance makes Vzz more positive, but uneven p orbitals, which aren't counted, often outweigh it.", "Where the asymmetry is near 1, Vzz's sign and axis say little.", "The remaining notes are on the crystal's structure and ground state.", "The magnetic order is undecided, since the lowest states are too close to rank with confidence.", "The electrons with a U may settle in several states, and this is the lowest that a search found in this cell."]}, "run_times": {"this_property": ["r²SCAN+U single point with electric field gradients (34 atoms, 96 k-points, spin-polarised): 2.1 min on 16 vCPUs (Intel Xeon).", "r²SCAN+U single point (34 atoms, 96 k-points, spin-polarised): 2.7 min on 16 vCPUs (Intel Xeon).", "Together these used 78 vCPU-minutes."]}}